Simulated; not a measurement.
{"formula": "SmPd2Al3", "space_group": "P6/mmm", "property": "Raman spectrum", "method": {"name": "harmonic modes at Γ, from force constants by perturbation theory in r²SCAN", "program": "Our DFT code, with our own scripts for the modes and their symmetries", "known_error": "In our tests on 8 metals, half of 23 measured Raman lines were met within 2.1%, but three were 13 to 15% off."}, "notes": ["The lines' areas aren't calculated.", "The k-points can move a metal's low modes far: in our tests a denser mesh raised one by half in one metal, and made a large imaginary one real in another.", "Our tests of these vibrations against measurement had no crystal with a partly filled 4f shell in the core.", "The remaining notes are on the crystal's structure and ground state.", "Sm is calculated as trivalent, with its 4f electrons held in the core, so their moment and levels are left out. Its PAW file is pslibrary's, regenerated with an added f projector that was set by agreement with VASP."], "caution": "Some of these results are doubtful; see the notes after them.", "values": {"lines_allowed_by_symmetry": 1, "strongest_line_cm-1": 127, "strongest_line_percent_of_area": null, "strongest_line_efficiency_1e-9_per_cm_per_sr": null, "total_efficiency_1e-9_per_cm_per_sr": null, "lines": [{"frequency_cm-1": 127, "symmetry": "E2g", "kinetic_energy_and_motion": "Pd 100%"}], "optical_modes_by_where_symmetry_allows_them": {"Raman": "E2g", "infrared": "2A2u + 3E1u", "neither Raman nor infrared": "B1g + B1u + B2u + E2u"}}, "structure": {"cell": {"a": 5.409, "c": 4.213}, "sites": [["Sm", "1a", 0, 0, 0], ["Pd", "2c", "1/3", "2/3", 0], ["Al", "3g", 0.5, 0, 0.5]], "relaxed_in": "r²SCAN", "starting_structure": "a measured one from the Crystallography Open Database"}, "ground_state": {"method": "r²SCAN", "program": "our DFT code", "energy_above_hull_meV_per_atom": 0, "magnetic_order_without_4f_moments": "none"}, "notes_on_the_results": {"notes": ["In r²SCAN the crystal has no gap, so any laser would be in resonance.", "A separate calculation of its harmonic spectrum, by frozen waves, found no imaginary mode at its own wavevectors."]}, "run_times": {"this_property": ["Our DFT code, r²SCAN DFPT Γ-point phonons with their ground state (6 atoms, 972 k-points): 4.7 min on 16 vCPUs (Intel Xeon)."]}}